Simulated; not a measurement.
{"formula": "Ce2CdZnAs2O2", "space_group": "P-4m2", "property": "magnetic ground state among collinear orders", "method": {"name": "r²SCAN", "program": "dft", "known_error": "On compounds of Ce, Yb and the actinides in our tests, it told rightly whether a magnet has a net moment or is an antiferromagnet in 29 of 41, and gave moments to 30 of 43 that have no magnetic order. Its competing phases and elements may have used any of our builds. Put on one zero, their energies agreed within 0.13 meV per atom in nine of ten, but about one magnetic run in fifty ended in another state."}, "notes": ["The moments are spins alone, and a site's is that within a sphere whose radius is about 0.4 of its atom's shortest bond.", "r²SCAN leaves the 4f electron of trivalent Ce at the Fermi level, which can make an insulator a metal. A partly filled 4f shell has several states in r²SCAN, and a calculation can end in one that is up to 0.1 eV per atom above the lowest.", "Beside the open 4f shell of trivalent Ce, Eu or Yb, the gap in r²SCAN usually opens at the 4f levels, and was 4 to 8 times too narrow in our tests on five oxides.", "The moment on Ce is the spin alone, without the orbital moment, which opposes the spin and is usually larger."], "caution": "Some of these results are doubtful; see the notes after them.", "values": {"magnetic_order": "ferromagnetic", "kind_of_order_is_decided_in_this_method": false, "net_moment_μB_per_formula_unit": 2.0, "magnetisation_T": 0.15, "site_moments_μB": {"Ce": 0.93}, "list_of_orders_from_another_structure_or_filling": [{"order": "spins opposed in half of the Ce–Ce pairs at 3.74 Å, half at 4.11 Å and half at 7.40 Å", "energy_meV_per_magnetic_atom": -75}, {"order": "parallel spins", "energy_meV_per_magnetic_atom": 0}, {"order": "spins opposed in none of the Ce–Ce pairs at 3.74 Å, none at 4.11 Å and all at 7.40 Å", "energy_meV_per_magnetic_atom": 1.7}, {"order": "spins opposed in all of the Ce–Ce pairs at 3.74 Å, none at 4.11 Å and none at 7.40 Å", "energy_meV_per_magnetic_atom": 3.8}]}, "structure": {"cell": {"a": 4.125, "c": 9.153}, "sites": [["Ce", "2g", 0, 0.5, 0.3722], ["Cd", "1a", 0, 0, 0], ["Zn", "1b", 0.5, 0.5, 0], ["As", "2g", 0, 0.5, 0.8157], ["O", "1c", 0.5, 0.5, 0.5], ["O", "1d", 0, 0, 0.5]], "relaxed_in": "r²SCAN", "starting_structure": "a calculated one from the Open Quantum Materials Database"}, "ground_state": {"method": "r²SCAN", "program": "dft", "energy_above_hull_meV_per_atom": 18}, "notes_on_the_results": {"notes": ["By their coarse meshes of k-points, the list's energies can be several meV off.", "The magnetic order is undecided, since the lowest states are too close to rank with confidence. One of them has opposed spins and no net moment, and the values are for another.", "This is the lowest state found from eight collinear starts. The list's distances and energies, per Ce, are from rougher runs with fewer k-points, on the structure to which parallel spins first relaxed. With the two compared states relaxed and with the full k-points, the best other state of short period (spins opposed in all of the pairs at 3.74 Å, none at 4.11 Å and all at 7.40 Å) lies 0.9 meV per Ce higher. An order that turns over less often, as with two layers up and two down, or unevenly, as with one spin in four, lies closer to parallel spins, at +0.8 meV per Ce with the full k-points, but isn't counted as the best other state. The gap depends on the order: in r²SCAN and on the same k-points, another state, with opposed spins and no net moment, has a gap that is 0.14 eV wider. The list leaves out further states, from +4.2 up.", "Parallel spins gain 78 meV per Ce by a distortion that changes the crystal's symmetry, to which an opposed order led, and the comparison allows for that. Much of that gain may come from another filling of the f orbitals, and not from the atoms' moves.", "The list is from before parallel spins gained 78 meV per Ce, so its differences hold much of that gain, and aren't couplings of the spins."]}}